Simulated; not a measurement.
{"formula": "CuAlO2", "space_group": "R-3m", "property": "point defect", "of": {"defect": "Cu on Al's site"}, "method": {"name": "HSE06 supercell at one k-point, with the atoms held where r²SCAN left them after a search in PBEsol, and corrected for its size", "program": "VASP 6.6.1, with our DFT code for the band gap and the permittivities, and pydefect 0.10.1 for the correction", "known_error": "This sort of defect wasn't checked systematically, but donors' levels deeper than 0.1 eV were 0.3 eV from measured ones on average, and anion vacancies' 0.5 eV."}, "notes": ["Charges from 0 to −4 were calculated, in a supercell of 80 atoms whose images lie 9.9 Å apart. There, at one mean-value k-point, away from Γ, VASP relaxed 14 defect structures with PBEsol, and then, with r²SCAN, the best at each charge that the defect held. A relaxation stops, often at its first step in the second functional, once it is predicted to gain under 4 meV more in the first or 8 meV in the second, and that gain is counted. One that runs out of steps may have up to 50 meV left. The size correction (after Kumagai and Oba) uses a static permittivity of 6.7 to 10.2 by axis.", "Each charge's spin was chosen in PBEsol, at a k-point that splits degenerate levels, so a higher one may be the true one. Only the nearest neighbours are listed, so longer bonds may be left out.", "The remaining notes are on the crystal's structure and ground state.", "r²SCAN puts Cu's and Ag's filled d levels too high, so such a compound's gap is typically 0.8 to 1.5 eV too narrow, and can close."], "caution": "Some of these results are doubtful; see the notes after them.", "structure": {"cell": {"a": 2.845, "c": 16.943}, "sites": [["Cu", "3a", 0, 0, 0], ["Al", "3b", 0, 0, 0.5], ["O", "6c", 0, 0, 0.1098]], "relaxed_in": "r²SCAN", "starting_structure": "a calculated one from the Materials Project"}, "values": {"host_band_gap_eV": 3.48, "stable_charges": [0, -1, -2], "further_charges_may_be_stable": true, "transition_levels": [{"charges": "0/-1", "above_valence_band_eV": 0.54, "below_conduction_band_eV": 2.95}, {"charges": "-1/-2", "above_valence_band_eV": 3.22, "below_conduction_band_eV": 0.26}]}, "ground_state": {"method": "r²SCAN", "program": "our DFT code", "energy_above_hull_meV_per_atom": 0, "magnetic_order": "none"}, "notes_on_the_results": {"notes": ["VASP then ran HSE06 on three of the defect's structures and on the perfect cell, with the atoms held. Those are the states that were stable in r²SCAN or might become so, and the hybrid hasn't tested any other charge. The valence-band top is the perfect cell's highest level, moved by r²SCAN's step from its k-point to the true top, and the gap of 3.5 eV is HSE06's by our DFT code.", "As the Fermi level rises through the gap, the defect's charge goes from 0 to −1, then −2. (0/−1) lies 0.54 eV above the valence-band top and 2.95 eV below the conduction-band bottom. (−1/−2) lies 3.22 eV above the valence-band top and 0.26 eV below the conduction-band bottom. No positive state was found to be stable in the gap.", "Counting from the valence-band top, the study from r²SCAN's energies, in the same gap, has (0/−1) at 1.41 eV; (−1/−2) at 3.09 eV.", "At a charge of −2, it has 6 O at 2.12 Å, where Al had 6 O at 1.90 Å. At a charge of −1, with one unpaired electron and 74% of the atoms' spin on one Cu, it has 6 O at 1.99 to 2.13 Å, where Al had 6 O at 1.90 Å. At a charge of 0, with two unpaired electrons and 46% of the atoms' spin on one Cu, it has 6 O at 2.00 Å, where Al had 6 O at 1.90 Å.", "Where Cu has a partly filled d or f shell, its levels are less sure, since its structures and spins are r²SCAN's, and a hybrid too can misplace such a shell. No run was made at a positive charge, since the search stops where PBEsol shows no level of the defect's own for more holes, so such a state isn't ruled out. That near the conduction-band bottom, and at so high a charge, (−1/−2) may not lie in the gap at all, given the error of the correction for the cell's size.", "HSE06 often makes so wide a gap too narrow, by a few tenths of an eV or, in the widest, by over 2 eV, so levels may lie further from one edge or both than is given, and one just inside the true gap may be missed."]}, "run_times": {"this_property": ["Our DFT code, r²SCAN single point (4 atoms, 256 k-points): 4 s on 4 vCPUs (Intel Xeon).", "Our DFT code, HSE06 single point with band energies (4 atoms, 256 k-points, bands at 5 k-points): 23 s on 16 vCPUs (AMD EPYC).", "Our DFT code, r²SCAN single point with band energies (4 atoms, 500 k-points, bands at 4 k-points): 5 s on 4 vCPUs (AMD EPYC).", "Our DFT code, r²SCAN DFPT Γ-point phonons, permittivity and Born charges with their ground state (4 atoms, 400 k-points, further k-points of its own for the field's response): 13 s on 4 vCPUs (AMD EPYC).", "pydefect, finite-size charge corrections, 14 runs: 2 to 3 s each on 4 vCPUs, summing to 33 s.", "Its runs, timed or not, include those on the perfect crystal, and the semilocal search for the defect's structures."]}}